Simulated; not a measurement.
{"material": "amorphous SiO₂/largely crystalline HfO₂ with an oxide layer of 75% Sc and 25% Sm", "family": "dipole layers between amorphous silica and largely crystalline hafnia", "design": {"dopant": "Sm", "codopant": "Sc", "share": 75}, "added_cations_1e14_per_cm2": {"Sc": 5.44, "Sm": 1.81}, "method": "Learned potentials made this structure. NEP89 quenched the two films, and PET-MAD relaxed them, and then, with every mass set to 25 u, melted the middle of the stack at 5000 K, held it at 3200 K for 4.5 ps, cooled it to 1400 K in 9 ps and then to 100 K, and relaxed it. r²SCAN in our DFT code at 500 eV (PAW, Γ point, dipole correction) then relaxed it for up to 12 steps, towards 0.12 eV/Å. Atoms tagged 0 stayed where the potentials put them, and those tagged 2 moved as one body. The undoped stacks' and crystalline oxides' values were calculated beforehand in our DFT code, with the same PAW files. A threshold shift is the vacuum step of a blank, which is the same stack with a layer of HfO₂, less this stack's. The learned potential is poor for open 4f shells, so it melted Y in place of Sm, and only the DFT relaxation tells the two apart. There Sm is trivalent, with its 4f electrons held in the core, so their levels are left out of the gap.", "check_against_measurements": "This method missed its check: for six elements, differences between mean shifts were 0.32 V off, where 0.25 was allowed and predicting no change gives 0.44. That supports a large change's direction, and not its size. The other quantities are unchecked. Measured with Sc alone, in other stacks: −0.05 V for a whole film of its oxide, with fixed charge taken out (Adachi et al., ECS Transactions 11(4), 157, 2007). No measured shift was compared for Sm.", "limits": "There is no silicon channel, gate metal or fixed charge, and the layer was put at the interface by hand. The potentials have no explicit long-range electrostatics. PET-MAD's energies favour large dipoles more than r²SCAN's do, so it probably exaggerates differences between layers. The slab's free faces can set its gap. The melt's height is fixed by an assumed volume for each oxide, which the added thickness mostly repeats.", "note": "This is one small glass. Its step scatters from glass to glass by 0.6 to 1.2 V, depending on the layer, so only the mean of many is a prediction. A state's shares are as our DFT code divides it among the atoms, and another division would give other shares.", "caution": "Some of these results are doubtful; see the notes after them.", "zero_of_the_shifts": "The blank only adds HfO₂ to HfO₂, which should shift nothing, yet its vacuum step lies 0.26 ± 0.05 V from that of the stack with no layer, for an unknown cause. So the zero of these shifts is unsure by about that much, and those from the blank were mostly more negative than the measured ones. This layer's mean shift is negative from the blank and positive from the stack with no layer, so the calculation doesn't show which way it moves a threshold.", "threshold_shift_of_all_cells_V": {"mean": -0.193, "standard_error": 0.064, "cells": 128, "mean_from_the_stack_with_no_layer": 0.072}, "r2SCAN": {"vacuum_step_hafnia_less_silica_eV": -0.465, "slab_gap_eV": 4.142, "highest_filled_state_shares": {"O": 0.96, "Si": 0.0, "Hf": 0.04, "Sc": 0.0, "Sm": 0.0}, "lowest_empty_state_shares": {"O": 0.29, "Si": 0.01, "Hf": 0.21, "Sc": 0.46, "Sm": 0.02}, "threshold_shift_V": -1.079, "largest_force_left_eV_per_angstrom": 0.073, "dopants": {"Sc": {"effective_coordination_number": 4.58, "oxygen_bond_angstrom": 2.063, "share_of_its_oxygens_on_Si": 0.35, "share_of_its_oxygens_on_Hf": 0.7}, "Sm": {"effective_coordination_number": 5.68, "oxygen_bond_angstrom": 2.366, "share_of_its_oxygens_on_Si": 0.5, "share_of_its_oxygens_on_Hf": 0.58}}, "Si_O_Si_bridges": 39, "oxygens_on_one_Si": 18, "O_O_bonds": 0}, "structure_from_the_learned_potentials": {"cell_angstrom": [10.5, 10.5, 29.0], "elements": "O Si Si Si O O O Si O O O O O O O Si O O Si Si O O Si O O Si O O Si O Si O Si O Si O O O Si O O O O O Si Si O O O Si O O O O Si O O Si O O O O O Si O Si O Si Si Si O O O O O Hf O Hf O O Hf Hf Hf Hf Hf O O O Hf O O O O Hf O Hf O O O O O O O O O O O O O Hf O Hf Hf O Hf Hf O O O O Hf Hf O O O Hf O O Hf O Hf Hf Hf O O O Hf O O O O Hf O O Sc Sc O O Sc O O O Sc O O Sc Sm O Sc O O O Sm O", "tags": "11101010011010101100010010001110100001111110111101101010100001010011101011112111111121212122222122121222122212212221111121112221112222112212212111111111111111111111", "positions_angstrom": [[4.05, 7.469, 15.683], [5.567, 9.7, 9.853], [5.509, 4.944, 18.042], [6.634, 8.382, 7.512], [8.311, 1.016, 14.806], [3.826, 2.789, 8.827], [5.46, 0.828, 9.923], [9.465, 2.589, 8.28], [0.504, 2.255, 7.816], [7.807, 7.919, 12.418], [1.354, 5.965, 10.075], [0.215, 10.23, 7.774], [4.193, 8.987, 9.332], [9.564, 5.928, 6.092], [3.53, 1.936, 11.238], [0.152, 10.073, 6.138], [1.662, 1.313, 12.781], [6.102, 6.22, 11.128], [8.408, 1.641, 5.843], [4.251, 2.934, 7.287], [5.741, 6.997, 7.514], [2.83, 2.949, 15.321], [5.97, 5.375, 7.435], [7.142, 5.053, 6.371], [3.142, 4.561, 11.554], [5.689, 0.572, 6.105], [8.088, 7.968, 6.969], [10.138, 7.206, 8.403], [3.295, 1.86, 16.43], [1.526, 8.488, 9.661], [6.512, 4.751, 10.484], [8.391, 1.663, 7.478], [4.662, 2.264, 10.121], [6.766, 9.087, 8.954], [2.854, 0.858, 6.151], [1.548, 0.157, 5.479], [4.211, 0.313, 5.435], [9.3, 2.455, 9.889], [0.424, 7.271, 9.785], [10.363, 2.735, 17.773], [7.987, 4.442, 11.015], [0.786, 5.279, 15.647], [1.313, 0.992, 10.006], [4.683, 4.481, 6.988], [9.45, 7.845, 12.514], [2.966, 8.654, 10.349], [5.802, 9.1, 11.379], [1.64, 6.367, 12.773], [3.076, 2.492, 6.226], [9.132, 3.296, 11.285], [9.873, 7.433, 10.984], [6.43, 4.784, 8.871], [9.668, 6.638, 13.62], [9.149, 4.119, 7.883], [6.297, 7.582, 12.023], [2.651, 0.53, 7.761], [4.85, 1.808, 16.743], [9.586, 7.378, 6.87], [9.504, 0.503, 5.444], [8.792, 3.213, 5.444], [6.974, 1.133, 5.254], [5.58, 3.418, 10.839], [6.045, 9.573, 6.599], [2.224, 0.927, 11.344], [5.433, 1.809, 7.142], [8.686, 4.574, 6.39], [8.57, 2.289, 12.446], [8.424, 2.484, 14.06], [2.35, 5.899, 11.359], [1.196, 0.878, 8.395], [0.063, 0.459, 16.152], [10.424, 8.464, 5.972], [9.688, 10.461, 18.561], [10.428, 4.031, 11.867], [1.556, 8.175, 15.364], [10.208, 3.543, 19.634], [10.082, 1.071, 21.93], [6.253, 1.439, 15.401], [4.66, 7.503, 20.093], [8.477, 2.406, 20.021], [6.733, 1.951, 19.088], [0.924, 0.923, 17.868], [10.334, 8.736, 19.465], [3.258, 7.338, 13.848], [6.582, 4.85, 23.319], [5.995, 9.873, 15.104], [4.833, 8.802, 23.683], [4.709, 4.727, 16.683], [4.833, 7.434, 22.213], [9.392, 5.039, 18.65], [3.078, 3.6, 21.733], [6.582, 6.318, 21.924], [10.085, 3.599, 21.736], [10.081, 4.848, 23.322], [3.08, 1.07, 21.928], [8.702, 10.276, 16.636], [4.829, 3.553, 23.684], [1.334, 8.799, 23.685], [3.488, 5.297, 14.205], [10.081, 6.318, 21.929], [6.342, 0.035, 19.486], [1.334, 3.552, 23.696], [1.331, 0.741, 23.746], [8.332, 0.745, 23.744], [2.602, 0.364, 16.298], [8.328, 5.997, 23.742], [6.589, 3.597, 21.736], [4.833, 0.743, 23.738], [1.279, 7.473, 20.133], [4.832, 2.184, 22.212], [6.589, 8.847, 21.73], [2.838, 8.674, 16.994], [1.331, 7.433, 22.21], [1.331, 5.995, 23.743], [8.332, 7.436, 22.211], [2.921, 6.42, 19.601], [5.277, 7.636, 13.287], [6.62, 3.832, 18.309], [1.278, 2.125, 20.029], [1.605, 9.549, 18.449], [10.082, 10.096, 23.316], [6.235, 8.673, 19.393], [4.73, 8.929, 17.722], [1.685, 4.71, 19.593], [3.084, 6.319, 21.928], [6.584, 10.099, 23.315], [10.084, 8.848, 21.729], [8.953, 8.793, 15.409], [3.085, 3.179, 19.649], [8.329, 7.785, 19.922], [1.331, 2.186, 22.219], [8.334, 2.188, 22.217], [3.081, 10.095, 23.315], [8.337, 3.553, 23.694], [3.183, 9.368, 13.774], [10.038, 7.72, 17.786], [3.081, 4.848, 23.32], [6.586, 1.07, 21.925], [7.341, 1.232, 17.222], [4.834, 5.995, 23.746], [8.335, 8.802, 23.686], [8.332, 6.626, 18.111], [3.081, 8.847, 21.728], [2.61, 6.79, 17.705], [9.784, 4.272, 16.513], [2.942, 5.146, 16.056], [2.939, 9.956, 11.313], [4.842, 2.277, 20.018], [4.958, 9.969, 13.358], [6.984, 3.099, 14.507], [3.311, 7.313, 11.24], [2.585, 2.335, 17.839], [5.879, 8.221, 16.277], [6.251, 6.434, 18.034], [4.928, 1.408, 13.764], [0.22, 4.98, 13.562], [3.679, 3.244, 13.249], [9.62, 3.448, 14.62], [10.148, 7.298, 15.631], [8.667, 5.946, 16.265], [4.291, 4.862, 19.193], [7.412, 8.671, 17.595], [1.075, 10.2, 14.268], [10.294, 9.13, 12.93]]}, "structure_after_r2SCAN": {"cell_angstrom": [10.5, 10.5, 29.0], "elements": "O Si Si Si O O O Si O O O O O O O Si O O Si Si O O Si O O Si O O Si O Si O Si O Si O O O Si O O O O O Si Si O O O Si O O O O Si O O Si O O O O O Si O Si O Si Si Si O O O O O Hf O Hf O O Hf Hf Hf Hf Hf O O O Hf O O O O Hf O Hf O O O O O O O O O O O O O Hf O Hf Hf O Hf Hf O O O O Hf Hf O O O Hf O O Hf O Hf Hf Hf O O O Hf O O O O Hf O O Sc Sc O O Sc O O O Sc O O Sc Sm O Sc O O O Sm O", "tags": "11101010011010101100010010001110100001111110111101101010100001010011101011112111111121212122222122121222122212212221111121112221112222112212212111111111111111111111", "positions_angstrom": [[3.801, 7.126, 15.665], [5.518, 9.594, 9.862], [5.154, 4.583, 17.868], [6.634, 8.382, 7.512], [8.126, 0.768, 14.703], [3.826, 2.789, 8.827], [5.398, 0.72, 9.92], [9.465, 2.589, 8.28], [0.504, 2.255, 7.816], [7.648, 7.603, 12.479], [1.324, 5.823, 9.954], [0.215, 10.23, 7.774], [4.139, 8.92, 9.283], [9.564, 5.928, 6.092], [3.451, 1.83, 11.173], [0.152, 10.073, 6.138], [1.619, 1.155, 12.761], [5.966, 6.041, 11.141], [8.408, 1.641, 5.843], [4.251, 2.934, 7.287], [5.741, 6.997, 7.514], [2.482, 2.568, 15.362], [5.97, 5.375, 7.435], [7.142, 5.053, 6.371], [3.13, 4.498, 11.58], [5.689, 0.572, 6.105], [8.088, 7.968, 6.969], [10.138, 7.206, 8.403], [3.025, 1.469, 16.415], [1.417, 8.399, 9.788], [6.486, 4.637, 10.478], [8.391, 1.663, 7.478], [4.627, 2.17, 10.107], [6.766, 9.087, 8.954], [2.854, 0.858, 6.151], [1.548, 0.157, 5.479], [4.211, 0.313, 5.435], [9.305, 2.422, 9.878], [0.355, 7.131, 9.812], [10.072, 2.432, 17.76], [7.965, 4.359, 11.023], [0.421, 5.003, 15.822], [1.279, 0.867, 10.003], [4.683, 4.481, 6.988], [9.301, 7.546, 12.465], [2.927, 8.536, 10.313], [5.718, 8.916, 11.368], [1.485, 6.361, 12.541], [3.076, 2.492, 6.226], [9.091, 3.198, 11.308], [9.71, 7.102, 10.937], [6.43, 4.784, 8.871], [9.626, 6.397, 13.613], [9.149, 4.119, 7.883], [6.126, 7.38, 12.052], [2.651, 0.53, 7.761], [4.597, 1.459, 16.648], [9.586, 7.378, 6.87], [9.504, 0.503, 5.444], [8.792, 3.213, 5.444], [6.974, 1.133, 5.254], [5.59, 3.282, 10.791], [6.045, 9.573, 6.599], [2.195, 0.775, 11.327], [5.433, 1.809, 7.142], [8.686, 4.574, 6.39], [8.443, 2.138, 12.376], [8.255, 2.258, 13.994], [2.318, 5.797, 11.243], [1.196, 0.878, 8.395], [-0.216, 0.288, 16.235], [10.424, 8.464, 5.972], [9.382, 10.098, 18.573], [10.408, 3.856, 11.941], [1.332, 7.822, 15.3], [9.853, 3.21, 19.587], [9.722, 0.637, 21.875], [6.062, 1.169, 15.325], [4.323, 7.086, 20.029], [8.122, 2.033, 19.959], [6.389, 1.6, 19.028], [0.646, 0.595, 17.962], [9.993, 8.346, 19.44], [2.93, 7.14, 13.882], [6.222, 4.416, 23.263], [5.795, 9.598, 15.038], [4.474, 8.368, 23.628], [4.408, 4.427, 16.465], [4.474, 7.0, 22.157], [8.967, 4.665, 18.613], [2.718, 3.165, 21.677], [6.222, 5.883, 21.869], [9.726, 3.165, 21.68], [9.722, 4.414, 23.266], [2.72, 0.636, 21.872], [8.467, 9.976, 16.654], [4.469, 3.118, 23.628], [0.975, 8.364, 23.629], [2.564, 5.003, 14.256], [9.721, 5.884, 21.873], [6.042, -0.342, 19.375], [0.974, 3.118, 23.64], [0.971, 0.307, 23.69], [7.972, 0.311, 23.689], [2.367, -0.039, 16.31], [7.969, 5.562, 23.687], [6.229, 3.163, 21.68], [4.473, 0.309, 23.682], [0.929, 7.068, 20.079], [4.473, 1.75, 22.156], [6.23, 8.413, 21.674], [2.564, 8.368, 16.975], [0.972, 6.999, 22.155], [0.971, 5.561, 23.687], [7.973, 7.001, 22.155], [2.577, 6.04, 19.557], [5.034, 7.427, 13.265], [6.234, 3.451, 18.186], [0.931, 1.72, 19.97], [1.288, 9.17, 18.428], [9.722, 9.661, 23.26], [5.905, 8.293, 19.34], [4.444, 8.593, 17.686], [1.332, 4.328, 19.565], [2.724, 5.885, 21.873], [6.225, 9.664, 23.259], [9.724, 8.414, 21.673], [9.016, 8.656, 15.319], [2.753, 2.801, 19.615], [7.962, 7.415, 19.86], [0.972, 1.752, 22.164], [7.974, 1.754, 22.162], [2.721, 9.661, 23.259], [7.977, 3.119, 23.639], [2.908, 9.12, 13.765], [9.696, 7.347, 17.767], [2.721, 4.413, 23.264], [6.226, 0.635, 21.87], [7.102, 0.935, 17.157], [4.474, 5.561, 23.69], [7.976, 8.368, 23.63], [7.966, 6.263, 18.042], [2.722, 8.413, 21.672], [2.288, 6.463, 17.673], [9.402, 3.923, 16.472], [2.508, 4.831, 16.188], [2.964, 9.826, 11.323], [4.498, 1.891, 19.965], [4.69, 9.714, 13.3], [6.81, 2.857, 14.469], [3.323, 7.153, 11.069], [2.328, 1.941, 17.83], [5.593, 7.942, 16.186], [5.894, 6.071, 17.95], [4.732, 1.142, 13.714], [0.335, 4.801, 13.622], [3.373, 2.97, 13.284], [9.466, 3.189, 14.569], [9.888, 6.965, 15.665], [8.317, 5.658, 16.191], [3.889, 4.46, 18.978], [7.138, 8.316, 17.474], [0.664, 9.964, 14.27], [10.066, 8.913, 12.731]]}, "notes_on_the_results": {"known_limit": "Where our DFT code holds a lanthanide's 4f shell in the core, it uses pslibrary's PAW files with an added f projector. That projector was set by agreement with VASP, so a repeat in VASP isn't wholly independent. "}, "run_times": ["melt and quench of 2 cells with the learned potential PET-MAD, 64 runs (164 atoms): 2,531 to 5,647 s each on 4 vCPUs (AMD EPYC, Intel Xeon).", "r²SCAN relaxation in our DFT code, 128 runs (164 atoms): 131 to 772 s each on 16 vCPUs (AMD EPYC, Intel Xeon).", "HSE06 single point in our DFT code, 4 runs (164 atoms): 539 to 1,003 s each on 16 vCPUs (AMD EPYC, Intel Xeon)."]}